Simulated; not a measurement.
{"formula": "Al(OH)2Br·2H2O", "space_group": "C2/c", "property": "Seebeck coefficient against doping and temperature", "of": {"carriers": "electrons"}, "method": {"name": "Boltzmann equation at a constant relaxation time, on HSE06's bands with spin–orbit coupling, as our own script fitted them to its levels and r²SCAN's", "program": "The DFT code and BoltzTraP2 26.3.1", "known_error": "In our only tests with gaps over 1 eV in r²SCAN, on three oxides and TiCoSb, whose gaps reach 2.2 eV, it fell short of all 14 measured coefficients, typically by a third."}, "notes": ["BoltzTraP2 interpolated the bands from 133 k-points that symmetry leaves distinct, and misses further points near the edges by about 1 meV.", "Each mass is that of one parabolic band with as many electrons and the same conductivity or Seebeck coefficient.", "The values without an axis are for grains of all orientations side by side. In so low a symmetry the axes are the conductivity's principal ones, which are found anew at each doping and temperature.", "While one sign of carrier conducts, the coefficient depends on how the relaxation time changes with energy, and not on its length. The second set of values has scattering in proportion to the density of states, which in doped crystals missed measurements by more, nearly always falling short, and sometimes had the wrong sign.", "The highest power factor is sought among the dopings of 10¹⁷ to 10²¹ per cm³ that give the coefficient the carriers' own sign, and leave the Fermi level within 0.5 eV of the gap.", "Doping only moves the Fermi level in the static crystal's bands, which is crude at 10²¹ per cm³. Phonon drag and polarons are left out, and whether the crystal can be so doped or so heated isn't calculated.", "The remaining notes are on the crystal's structure and ground state.", "The gap in r²SCAN+rVV10 is typically 20 to 30% too narrow, by our tests."], "caution": "Some of these results are doubtful; see the notes after them.", "values": {"net_doping_per_cm3": [1e+18, 1e+19, 1e+20, 1e+21], "seebeck_coefficient_microvolt_per_K": {"300 K": [-387, -198, -61, null], "600 K": [-478, -283, -113, null], "900 K": [-531, -335, -154, null]}, "seebeck_coefficient_with_scattering_by_density_of_states_microvolt_per_K": {"300 K": [-338, -156, -39, null], "600 K": [-429, -236, -78, null], "900 K": [-481, -286, -111, null]}, "seebeck_coefficient_by_axis_microvolt_per_K": {"best conducting": {"300 K": [-387, -198, -61, null], "600 K": [-478, -283, -113, null], "900 K": [-532, -335, -154, null]}, "second": {"300 K": [-387, -198, -61, null], "600 K": [-478, -283, -113, null], "900 K": [-531, -335, -153, null]}, "third": {"300 K": [-387, -198, -61, null], "600 K": [-478, -282, -113, null], "900 K": [-531, -335, -153, null]}}, "conductivity_over_relaxation_time_1e18_per_ohm_m_s": {"300 K": [0.063, 0.63, 6.0, null], "600 K": [0.061, 0.61, 5.9, null], "900 K": [0.06, 0.6, 5.8, null]}, "conductivity_over_relaxation_time_by_axis_1e18_per_ohm_m_s": {"best conducting": {"300 K": [0.067, 0.67, 6.4, null], "600 K": [0.065, 0.65, 6.3, null], "900 K": [0.063, 0.63, 6.1, null]}, "second": {"300 K": [0.063, 0.62, 5.9, null], "600 K": [0.061, 0.61, 5.8, null], "900 K": [0.059, 0.59, 5.7, null]}, "third": {"300 K": [0.06, 0.6, 5.7, null], "600 K": [0.058, 0.58, 5.6, null], "900 K": [0.057, 0.57, 5.5, null]}}, "fermi_level_above_the_conduction_band_bottom_eV": {"300 K": [-0.05, 0.02, 0.17, null], "600 K": [-0.16, -0.03, 0.16, null], "900 K": [-0.29, -0.1, 0.13, null]}, "conductivity_mass_in_electron_masses": {"300 K": [0.45, 0.45, 0.47, null], "600 K": [0.46, 0.46, 0.48, null], "900 K": [0.47, 0.47, 0.49, null]}, "seebeck_mass_in_electron_masses": {"300 K": [0.44, 0.44, 0.45, null], "600 K": [0.44, 0.44, 0.45, null], "900 K": [0.45, 0.45, 0.45, null]}, "highest_power_factor_over_relaxation_time_1e10_W_per_m_K2_s": {"300 K": 2.7, "600 K": 7.6, "900 K": 14}, "doping_at_that_power_factor_per_cm3": {"300 K": 3e+19, "600 K": 7e+19, "900 K": 1e+20}, "seebeck_coefficient_at_that_power_factor_microvolt_per_K": {"300 K": -130, "600 K": -132, "900 K": -136}, "gap_of_these_bands_eV": 6.18}, "structure": {"cell": {"a": 9.068, "b": 13.168, "c": 5.142, "beta": 122.93}, "sites": [["Al", "4e", 0, 0.0502, 0.25], ["O", "8f", 0.1312, 0.0403, 0.6764], ["O", "8f", 0.1448, 0.1639, 0.2708], ["H", "8f", 0.0902, 0.2162, 0.1094], ["H", "8f", 0.2386, 0.0741, 0.8271], ["H", "8f", 0.2576, 0.1493, 0.2962], ["Br", "4e", 0, 0.6553, 0.25]], "relaxed_in": "r²SCAN+rVV10", "starting_structure": "a measured one from the Crystallography Open Database"}, "ground_state": {"method": "r²SCAN+rVV10", "program": "dft", "energy_above_hull_meV_per_atom": 3, "magnetic_order": "none"}, "notes_on_the_results": {"notes": ["The bands are r²SCAN's, corrected by a fit to HSE06's own levels at 44 k-points. Near the edges the fit misses a point that is left out of it by about 5 meV, on average.", "The bands have a gap of 6.18 eV, against a gap of 5.44 eV in r²SCAN with spin–orbit coupling.", "Within 0.3 eV of their bottom, the conduction bands have minima at Γ (one valley).", "A null Seebeck coefficient at one doping is where the Fermi level would lie over 0.5 eV beyond the gap, which wasn't calculated."]}, "run_times": {"this_property": ["r²SCAN single point (24 atoms, 45 k-points): 7 s on 4 vCPUs (AMD EPYC).", "r²SCAN single point (24 atoms, 160 k-points): 6 s on 16 vCPUs (AMD EPYC).", "r²SCAN single point with band energies (24 atoms, 45 k-points, bands at 94 k-points): 7 s on 16 vCPUs (AMD EPYC).", "r²SCAN single point with band energies, 2 runs (24 atoms, 45 k-points): 9 s (bands at 15 k-points) and 9 s (bands at 17 k-points) on 4 vCPUs (AMD EPYC).", "r²SCAN+SOC single point with band energies, 4 runs (24 atoms, 45 k-points): from 9 s (bands at 11 k-points) to 40 s (bands at 64 k-points) on 16 vCPUs (Intel Xeon), summing to 91 s.", "Gaussian-process model of a hybrid's correction to the bands, 3 runs: 2 to 3 s each on 4 vCPUs, summing to 7 s.", "HSE06+SOC single point with band energies, 2 runs (24 atoms, 24 k-points, light settings): 2.1 min (bands at 18 k-points) and 2.4 min (bands at 15 k-points) on 16 vCPUs (Intel Xeon).", "BoltzTraP2, band interpolation and Boltzmann transport (24 atoms, 9 bands, 133 irreducible k-points): 6 s on 4 vCPUs (AMD EPYC).", "BoltzTraP2, band interpolation and search for valleys (24 atoms, 9 bands, 133 irreducible k-points): 4 s on 4 vCPUs (AMD EPYC).", "Together these used 1.7 vCPU-hours."]}}